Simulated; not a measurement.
{"formula": "Ni3IrZn4", "space_group": "Pmmm", "property": "electric field gradients and quadrupole couplings", "method": {"name": "r²SCAN", "program": "our DFT code", "known_error": "These runs use's own PAW data, which differ from the ground state's."}, "notes": ["The gradients are for atoms at rest. Vzz is the tensor's principal value of largest size. A coupling is the size of eQVzz/h, for the isotope's tabulated quadrupole moment Q (Stone, IAEA, INDC(NDS)-0833, 2021). A site's number counts its element's sites in the structure's order.", "Spin–orbit coupling is left out, which can move the gradients at and beside Ir. In our tests it moved some heavy elements' by next to nothing, and Bi's in Bi₂Se₃ by over half."], "caution": "Some of these results are doubtful; see the notes after them.", "values": {"sites": {"Ni1": {"Vzz_1e21_V_per_m2": 0.52, "asymmetry": 0.2, "isotope": "61Ni", "quadrupole_coupling_size_MHz": 2.05, "highest_NQR_line_MHz": 1.03}, "Ni2": {"Vzz_1e21_V_per_m2": 0.94, "asymmetry": 0.63, "isotope": "61Ni", "quadrupole_coupling_size_MHz": 3.69, "highest_NQR_line_MHz": 1.97}, "Ir": {"Vzz_1e21_V_per_m2": -0.95, "asymmetry": 0.66, "Vzz_axis": "along b", "isotope": "191Ir", "quadrupole_coupling_size_MHz": 18.8, "highest_NQR_line_MHz": 10.0}, "Zn1": {"Vzz_1e21_V_per_m2": -0.51, "asymmetry": 0.95, "isotope": "67Zn", "quadrupole_coupling_size_MHz": 1.51, "highest_NQR_line_MHz": 0.403}, "Zn2": {"Vzz_1e21_V_per_m2": 5.07, "asymmetry": 0.6, "isotope": "67Zn", "quadrupole_coupling_size_MHz": 15.0, "highest_NQR_line_MHz": 4.23}, "Zn3": {"Vzz_1e21_V_per_m2": 2.5, "asymmetry": 0.41, "isotope": "67Zn", "quadrupole_coupling_size_MHz": 7.37, "highest_NQR_line_MHz": 2.14}}}, "structure": {"cell": {"a": 3.036, "b": 4.012, "c": 7.973}, "sites": [["Ni", "1a", 0, 0, 0], ["Ni", "2r", 0, 0.5, 0.2441], ["Ir", "1c", 0, 0, 0.5], ["Zn", "1f", 0.5, 0.5, 0], ["Zn", "1h", 0.5, 0.5, 0.5], ["Zn", "2s", 0.5, 0, 0.2401]], "relaxed_in": "r²SCAN", "starting_structure": "a calculated one from the Alexandria database"}, "ground_state": {"method": "r²SCAN", "program": "our DFT code", "energy_above_hull_meV_per_atom": 4, "magnetic_order": "none"}, "notes_on_the_results": {"notes": ["At Ir, a coarser mesh of k-points changes the gradient by 18%.", "By Löwdin's projections in our DFT code, Ir's d orbitals hold 8.56 electrons, and dxy + dx²−y² − (dxz + dyz)/2 − dz² is −0.06, with z along the axis of Vzz. These counts move charge from anions to cations, so they compare only between sites with like neighbours, and to about 0.03 electron. A positive imbalance makes Vzz more positive, but uneven p orbitals, which aren't counted, often outweigh it.", "The gradient at Ir is less sure than the known error says.", "The gradient at Ni1 and Ni2 is less sure than the known error says. In our repeats of gradients over 0.3 × 10²¹ V/m² that passed our other checks, our DFT code's and VASP's sizes differed by over a quarter at 17 of 48 sites of Ni, against 4% of the sites of most other elements.", "At Ni1, Ni2, Zn1, Zn2 and Zn3, a coarser mesh of k-points may change the gradient by up to a quarter, or by 0.04 × 10²¹ V/m² where it is small.", "Where the asymmetry is near 1, Vzz's sign and axis say little."]}, "run_times": {"this_property": ["Our DFT code, r²SCAN single point with electric field gradients (8 atoms, 3,990 k-points): 1.7 min on 4 vCPUs (Intel Xeon).", "Our DFT code, r²SCAN single point with electric field gradients on a coarser k-mesh as a check (8 atoms, 1,872 k-points): 65 s on 4 vCPUs (Intel Xeon).", "Our DFT code, r²SCAN single point (8 atoms, 864 k-points): 50 s on 4 vCPUs (AMD EPYC).", "Together these used 14 vCPU-minutes."]}}